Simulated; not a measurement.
{"fragment": "Al(CH3CH(CH2)CH3)2(CH3O)", "formula": "AlC9H21O", "abbreviations": {"CH3CH(CH2)CH3": "isobutyl, C4H9"}, "face": "D0₂₃-ZrAl₃(110)", "about": "Part of a network of reactions for the thermal atomic layer deposition of ZrAl3 on itself. The slab was cut from the crystal at rev-vdW-DF2's lattice (a = 4.007, c = 17.296 Å), and is 8.6 Å thick, with its lowest 57% of atoms held and Al outermost. In rev-vdW-DF2 it had the lowest surface energy of 26 endings of 5 low-index faces that aren't polar, each in its smallest cell, at chemical potentials midway between those of the film's equilibria with its two neighbouring solids. In rev-vdW-DF2's tests of this slab with Cl, CO and an adatom, a finer k-mesh than the energies' moved an energy of adsorption by up to 0.03 eV (1.9%), a wider cell (where the site was the same) by 0.01 eV (0.7%), and more held layers by 0.05 eV (3.6%), where the percentages are of those energies' mean size. The film is taken to be this form of the crystal, though it may grow in another, or be amorphous.", "method": "Plane-wave PAW DFT. rev-vdW-DF2 made the structures and vibrations, from starts that learned potentials proposed, and r²SCAN+rVV10, optB88-vdW and RPBE are single points on those structures. optB88-vdW is close kin to rev-vdW-DF2, so their agreement shows little, and RPBE has no dispersion, so it binds large fragments too weakly. A star marks what is adsorbed. Each fragment is alone in its cell on a clean face, where a film that grows is crowded and rough. Energies are electronic, with no zero-point energy unless they say so. The slab is Al110Zr30, with its lowest 80 atoms held, in a cell of 2.45 nm² by 27.5 Å, with a dipole correction. Its k-mesh is 2×2 shifted for structures and 2×2 shifted for energies, which are extrapolated from a Gaussian smearing of 0.2 eV. Each energy had a search for lower electronic states. rev-vdW-DF2's also tested for a magnet, and the other methods have spin only where it found one. Free molecules and solids were relaxed in rev-vdW-DF2 too, in cells and meshes of their own, and each method has one cutoff for them and the slab. Atoms count as bonded within 1.22 times the sum of their covalent radii plus 0.1 Å, and hollows of different stacking aren't told apart. Wavenumbers are with the slab held still, so by the reduced mass the stretch of a bond to one of its atoms is too low, by up to about half where that atom is much the lighter.", "search": "The learned potential PET-MAD relaxed 112 starts, which were made by docking it at random sites. It then tried 96 changes to the lowest. Another learned potential relaxed 144 more starts. DFT relaxed 4 of the proposed structures.", "known_errors": ["Against 9 binding energies of H, O and small molecules on Ru, Rh and Ir, derived from measurements, the mean absolute error was 0.33 eV (29% of the mean size) in rev-vdW-DF2, 0.49 (43%) in r²SCAN+rVV10, 0.33 (29%) in optB88-vdW and 0.29 (25%) in RPBE. In rev-vdW-DF2, all of them were too strong. RPBE's error is mostly that of NH₃ and two alkanes, which it binds too weakly or not at all. In rev-vdW-DF2, 7 differences between them of over 0.2 eV (0.61 on average) were 25% off, and 100% had the right sign. So rev-vdW-DF2 missed our pass mark (0.2 eV and 25%, with differences under 50% off and 85% right in sign). Trends between faces are barely tested. No measured case had a halogen, a precursor or a large ligand, or was on Mo or a compound.", "In all 26 whole reactions that were checked against tabulated enthalpies (of metal halides, carbonyls and RuO₄), all four methods put the way from the gaseous precursor to the film too far uphill, by a mean 1.6 to 1.9 eV a molecule (47% to 57% of the mean size). Their spread doesn't show this error, and how it's shared among the steps is unknown.", "A random 75 early fragments were searched again, about three times as hard and from another seed. In rev-vdW-DF2 that found a state over 0.1 eV lower (3% of a mean formation energy) in 6 of them, by at most 0.8 eV. The larger ones among them had had about 50 to 65 starts on PET-MAD, where later ones have 112."], "first_starts_that_became_something_else_on_PET-MAD": {"Al(CH3CH(CH2)CH3)(CH3O)* + CH3CH(CH2)CH3*": 7}, "adsorption_energy_eV": {"reaction": "Al(CH3CH(CH2)CH3)2(CH3O)(g) → Al(CH3CH(CH2)CH3)2(CH3O)*", "rev-vdW-DF2": -2.2, "r²SCAN+rVV10": -2.41, "optB88-vdW": -2.26, "RPBE": -0.64, "range": "1.77 eV, 94% of their mean size (0.21 eV without RPBE)", "signs": "agree"}, "formation_energy_eV": {"reaction": "Al(solid) + 9 CH4(g) + H2O(g) → Al(CH3CH(CH2)CH3)2(CH3O)* + 8.5 H2(g)", "rev-vdW-DF2": 3.34, "r²SCAN+rVV10": 3.88, "optB88-vdW": 2.99, "RPBE": 6.39, "range": "3.40 eV, 82% of their mean size (0.89 eV without RPBE)", "signs": "agree"}, "desorption": {"about": "Whole, by detailed balance with an ideal gas, assuming that every collision sticks with no barrier, on 15 sites a nm². It may react sooner. The adsorbate's atoms vibrate harmonically on a rigid slab, with imaginary modes and those under 50 cm⁻¹ raised to that, which understates the entropy of what is loosely bound.", "°C": [200, 300, 400], "rev-vdW-DF2_zero_point_change_on_adsorbing_eV": -0.0, "free_energy_of_adsorption_at_10_Pa_eV": {"rev-vdW-DF2": [-0.66, -0.35, -0.03], "r²SCAN+rVV10": [-0.87, -0.56, -0.24], "optB88-vdW": [-0.72, -0.4, -0.09]}, "log10_rate_constant_per_s": {"rev-vdW-DF2": [-3.3, 0.7, 3.5], "r²SCAN+rVV10": [-5.5, -1.1, 1.9], "optB88-vdW": [-3.8, 0.2, 3.1], "range": [2.2, 1.8, 1.6]}, "unbound_at_this_structure_or_too_weakly_bound_for_a_rate_in": ["RPBE"]}, "in_rev-vdW-DF2": {"bonded": "Al to 2 Al and 1 Zr; C to 1 Al; O to 1 Al", "bonds_to_the_slab_Å": {"Al1–Al(s)": [2.62, 2.79], "Al1–Zr(s)": [3.03], "C15–Al(s)": [2.25], "O32–Al(s)": [1.87]}, "own_bonds_Å": {"Al1–C2": 1.99, "C2–C5": 1.53, "C5–C7": 1.53, "C5–C11": 1.53, "Al1–C15": 2.22, "C15–C18": 1.54, "C18–C20": 1.53, "C18–C24": 1.53, "Al1–O32": 1.88, "C28–O32": 1.43}, "bader_charge_e": -1.05, "bader_charges_e": {"Al1": 1.5, "C2": -0.65, "C5": 0.08, "C7": 0.01, "C11": 0.03, "C15": -0.83, "C18": 0.09, "C20": 0.01, "C24": 0.02, "C28": 0.48, "O32": -1.47}, "work_function_eV": {"clean": 4.21, "with_it": 3.86}, "d_band_centre_of_the_bonded_atoms_when_clean_eV": 1.24, "largest_move_of_a_slab_atom_Å": 0.15, "wavenumbers_cm-1": "24 37 47 54 74 82 91 100 118 130 141 154 170 178 199 204 235 239 248 255 284 293 349 378 379 387 395 420 471 494 546 627 642 801 804 892 900 929 933 939 941 974 988 1014 1046 1051 1130 1140 1147 1150 1159 1164 1176 1187 1266 1284 1298 1300 1344 1346 1354 1362 1370 1384 1418 1425 1429 1434 1436 1437 1441 1448 1448 1451 1453 2670 2798 2872 2882 2904 2908 2913 2918 2921 2926 2928 2974 2977 2980 2986 2991 2991 2998 2999 2999 3017", "structure_Å": "Al1 0.00 0.00 1.56; C2 0.70 1.23 2.97; H3 0.08 2.14 2.90; H4 0.48 0.80 3.96; C5 2.18 1.62 2.91; H6 2.41 1.97 1.87; C7 3.11 0.44 3.20; H8 4.17 0.74 3.14; H9 2.96 -0.39 2.49; H10 2.94 0.05 4.22; C11 2.51 2.81 3.81; H12 1.88 3.68 3.56; H13 2.33 2.56 4.87; H14 3.56 3.12 3.71; C15 -2.09 -0.23 2.28; H16 -2.01 0.85 2.55; H17 -3.15 -0.26 1.94; C18 -2.05 -1.12 3.53; H19 -1.01 -1.17 3.91; C20 -2.51 -2.54 3.21; H21 -2.44 -3.19 4.10; H22 -1.92 -2.99 2.40; H23 -3.56 -2.53 2.88; C24 -2.90 -0.51 4.66; H25 -2.55 0.50 4.91; H26 -2.86 -1.13 5.57; H27 -3.95 -0.43 4.34; C28 1.07 -2.50 2.97; H29 0.38 -3.33 3.21; H30 1.17 -1.84 3.84; H31 2.06 -2.92 2.73; O32 0.58 -1.76 1.85; Zr(s) 0.26 0.24 -1.45; Al(s) -2.03 -0.80 0.10; Al(s) 0.43 -2.31 0.07"}, "doubts": ["Some of these results are doubtful; see the notes after them."], "notes_on_the_results": {"doubts": ["In DFT 3 of its 4 starts didn't stay whole, and the lowest of those became Al(CH3CH(CH2)CH3)(CH3O)* + CH3CH(CH2)CH3*, so this minimum may be a high and short-lived one, whose energy is no guide to how strongly the face binds it."]}, "run_times": ["a search for a fragment's poses with the learned potential PET-MAD (172 atoms): 1,756 s on 16 vCPUs (AMD EPYC).", "relaxations with a learned potential, and not DFT (172 atoms): 54 s on one shared H100.", "rev-vdW-DF2 relaxation of a slab, 5 runs (140 to 172 atoms): 65 to 1,940 s each on 16 vCPUs (AMD EPYC, Intel Xeon).", "rev-vdW-DF2 single point on a slab, with a search for lower electronic states, 3 runs (140 to 172 atoms): 54 to 1,051 s each on 16 vCPUs (AMD EPYC, Intel Xeon).", "r²SCAN+rVV10 single point on a slab, with a search for lower electronic states, 2 runs (140 to 172 atoms): 175 to 318 s each on 16 vCPUs (AMD EPYC, Intel Xeon).", "optB88-vdW single point on a slab, with a search for lower electronic states, 2 runs (140 to 172 atoms): 87 to 161 s each on 16 vCPUs (Intel Xeon).", "RPBE single point on a slab, with a search for lower electronic states, 2 runs (140 to 172 atoms): 33 to 49 s each on 16 vCPUs (AMD EPYC).", "rev-vdW-DF2 force constants of an adsorbate by finite differences in the DFT code, 6 runs (172 atoms): 901 to 2,406 s each on 16 vCPUs (AMD EPYC, Intel Xeon)."]}